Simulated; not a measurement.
{"formula": "FeNi3", "space_group": "Pmmm", "property": "orbital make-up of the electronic states", "method": {"name": "r²SCAN, with Löwdin's projections of the states", "program": "our DFT code", "known_error": "In our tests on 61 crystals, our DFT code and VASP agreed within 0.05 eV on a centre and 1 point on a share nine times in ten, but another choice of orbitals often changes a share by 10 to 60% of itself, and typically moves a centre by 0.1 eV, or by 0.3 for an early metal's d and 0.7 for a metal's p."}, "notes": ["Our DFT code projects the states on free atoms' orbitals, made orthogonal by Löwdin's method, and our own script averages over energy, so counts and shares are approximate.", "A shell's centre is the mean energy of the middle 80% of its filled states, over all its element's atoms, and its marks are the means around their 10% and 90% points. Its count includes its share of the bonds, so a formally empty shell has one too.", "Energies are from the Fermi level, and states are counted down to −12 eV. A shell may have gaps between its marks, so its centre is a mean and needn't be a level. Weight in a distant band can pull a mark far out, and the centre too.", "Densities of states are of both spins, and are converged to about 5%, except beside narrow peaks and in dips. Those at the Fermi level are averaged over about 0.1 eV, so beside a steep edge they take in its tail.", "The rest of the states lies in shells that aren't named, such as most elements' outer s, or in no orbital, as between the atoms. Most metals' empty p shells aren't projected on, so their neighbours' counts and shares take in part of that weight.", "The remaining notes are on the crystal's structure and ground state.", "r²SCAN puts the magnetic metals Cr, Fe and Co too low in energy beside many of their compounds, so one that has been made can seem unstable, most of all where that element is among its competing phases.", "r²SCAN can give a metal moments that are too large, or that the real one lacks, and can choose the wrong order."], "values": {"filled_shells": {"Fe 3d": {"electrons_per_atom": 6.6, "centre_eV": -3.33, "lower_mark_eV": -5.3, "upper_mark_eV": -1.1}, "Ni 3d": {"electrons_per_atom": 8.8, "centre_eV": -2.35, "lower_mark_eV": -4.3, "upper_mark_eV": -0.9}}, "states_at_the_fermi_level_per_eV_per_atom": 0.74, "mean_states_per_eV_per_atom_in_ranges_from_the_fermi_level": {"−1.5 to 0 eV": 1.51, "−0.3 to 0 eV": 0.8, "0 to 0.3 eV": 0.78, "0 to 1.5 eV": 0.81}, "shares_at_the_fermi_level_percent": {"Ni 3d": 72, "Fe 3d": 16, "the rest": 12}, "states_at_the_fermi_level_per_eV_per_atom_of_its_element": {"Fe 3d": 0.46, "Ni 3d": 0.71}}, "structure": {"cell": {"a": 2.484, "b": 3.499, "c": 4.991}, "sites": [["Fe", "1a", 0, 0, 0], ["Ni", "1c", 0, 0, 0.5], ["Ni", "2t", 0.5, 0.5, 0.2561]], "relaxed_in": "r²SCAN", "starting_structure": "a calculated one from the Alexandria database"}, "ground_state": {"method": "r²SCAN", "program": "our DFT code", "energy_above_hull_meV_per_atom": 57, "magnetic_order": "ferromagnetic"}, "notes_on_the_results": {"notes": ["Within 1.5 eV of the Fermi level the density of states, per eV and atom and averaged over about 0.1 eV, is highest (2.95) at −1.20 eV. Within 1.5 eV of the Fermi level it is lowest (0.69) at +0.50 eV.", "The remaining notes are on the crystal's structure and ground state.", "The crystal lies 57 meV per atom above another structure of this formula, a measured one (COD 9013941) in space group Pm-3m."]}, "run_times": {"this_property": ["Our DFT code, r²SCAN single point with density of states (4 atoms, 980 k-points, 6,422-point k-mesh for the density of states, spin-polarised): 21 s on 16 vCPUs (AMD EPYC)."]}}